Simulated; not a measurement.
{"series": "Responses to fields and strains: HfO2 with n uncompensated anion vacancies, in a cell of 32 formula units, as a (111) film at -2% strain", "what_changes": "the number n", "about": "These values are gathered from the members' own records, and the series may have further members that aren't given here. A pair of members is compared in the methods that have both. The methods disagree on it if two put it in opposite orders, each by more than any stated margin, and it's otherwise too close to tell if one is within that margin. Signs are counted likewise. A percentage is null where the mean size is within the margin. Agreement between methods doesn't show that they're right.", "quantities": [{"quantity": "the polar phase's static permittivity normal to the film", "methods_and_checks": ["DFT, for one domain at 0 K, from structures that the learned potential PET-MAD proposed. Each functional has its own relaxations. Against measurements, the static permittivity of stress-free cells in r²SCAN+rVV10 had errors of −31 to +145% (8 values) in HfO2 and its alloys and −11 to +27% (6 values) in ZrO2 and its alloys."], "members": [{"member": "n = 0 (Hf32O64)", "r²SCAN+rVV10": 21.3, "r²SCAN": 21.9, "PBEsol": 22.6, "LDA": 21.4}, {"member": "n = 1 (Hf32O63)", "r²SCAN+rVV10": 21.4, "r²SCAN": 22.1, "PBEsol": 22.8, "LDA": 21.6}, {"member": "n = 2 (Hf32O62)", "r²SCAN+rVV10": 21.4, "r²SCAN": 22.0, "PBEsol": 22.8, "LDA": 21.6}], "agreement": {"margin": 0.2, "all methods": {"on_each_member's_sign": {"agree": 3, "disagree": 0}, "on_each_pair's_order": {"agree": 0, "disagree": 0, "too_close_to_tell": 3}}, "r²SCAN against r²SCAN+rVV10": {"on_each_member's_sign": {"agree": 3, "disagree": 0}, "on_each_pair's_order": {"agree": 0, "disagree": 0, "too_close_to_tell": 3}, "mean_difference": 0.633, "mean_absolute_difference_as_percent_of_the_mean_size": 3.0, "mean_absolute_difference_in_changes_between_members_as_percent_of_their_mean_size": null}, "PBEsol against r²SCAN+rVV10": {"on_each_member's_sign": {"agree": 3, "disagree": 0}, "on_each_pair's_order": {"agree": 0, "disagree": 0, "too_close_to_tell": 3}, "mean_difference": 1.37, "mean_absolute_difference_as_percent_of_the_mean_size": 6.4, "mean_absolute_difference_in_changes_between_members_as_percent_of_their_mean_size": null}, "LDA against r²SCAN+rVV10": {"on_each_member's_sign": {"agree": 3, "disagree": 0}, "on_each_pair's_order": {"agree": 0, "disagree": 0, "too_close_to_tell": 3}, "mean_difference": 0.167, "mean_absolute_difference_as_percent_of_the_mean_size": 0.8, "mean_absolute_difference_in_changes_between_members_as_percent_of_their_mean_size": null}}}, {"quantity": "the polar phase's e33, in C/m²", "methods_and_checks": ["DFT, for one domain at 0 K, from structures that the learned potential PET-MAD proposed. Each functional has its own relaxations. Signs are for an axis along the polarisation, as counted from the fluorite structure. This quantity wasn't checked against measurements in HfO2 or ZrO2."], "members": [{"member": "n = 0 (Hf32O64)", "r²SCAN+rVV10": -1.75, "r²SCAN": -1.55, "PBEsol": -1.67, "LDA": -1.88}, {"member": "n = 1 (Hf32O63)", "r²SCAN+rVV10": -1.89, "r²SCAN": -1.67, "PBEsol": -1.81, "LDA": -2.03}, {"member": "n = 2 (Hf32O62)", "r²SCAN+rVV10": -2.08, "r²SCAN": -1.84, "PBEsol": -2.0, "LDA": -2.26}], "agreement": {"margin": 0.015, "all methods": {"on_each_member's_sign": {"agree": 3, "disagree": 0}, "on_each_pair's_order": {"agree": 3, "disagree": 0}}, "r²SCAN against r²SCAN+rVV10": {"on_each_member's_sign": {"agree": 3, "disagree": 0}, "on_each_pair's_order": {"agree": 3, "disagree": 0}, "mean_difference": 0.22, "mean_absolute_difference_as_percent_of_the_mean_size": 11.5, "mean_absolute_difference_in_changes_between_members_as_percent_of_their_mean_size": 12.1}, "PBEsol against r²SCAN+rVV10": {"on_each_member's_sign": {"agree": 3, "disagree": 0}, "on_each_pair's_order": {"agree": 3, "disagree": 0}, "mean_difference": 0.08, "mean_absolute_difference_as_percent_of_the_mean_size": 4.2, "mean_absolute_difference_in_changes_between_members_as_percent_of_their_mean_size": 0.0}, "LDA against r²SCAN+rVV10": {"on_each_member's_sign": {"agree": 3, "disagree": 0}, "on_each_pair's_order": {"agree": 3, "disagree": 0}, "mean_difference": -0.15, "mean_absolute_difference_as_percent_of_the_mean_size": 7.9, "mean_absolute_difference_in_changes_between_members_as_percent_of_their_mean_size": 15.2}}}, {"quantity": "the polar phase's d33 with its plane clamped, in pm/V", "methods_and_checks": ["DFT, for one domain at 0 K, from structures that the learned potential PET-MAD proposed. Each functional has its own relaxations. Signs are for an axis along the polarisation, as counted from the fluorite structure. This quantity wasn't checked against measurements in HfO2 or ZrO2."], "members": [{"member": "n = 0 (Hf32O64)", "r²SCAN+rVV10": -2.49, "r²SCAN": -2.71, "PBEsol": -2.52, "LDA": -2.19}, {"member": "n = 1 (Hf32O63)", "r²SCAN+rVV10": -2.36, "r²SCAN": -2.51, "PBEsol": -2.38, "LDA": -2.13}, {"member": "n = 2 (Hf32O62)", "r²SCAN+rVV10": -2.41, "r²SCAN": -2.5, "PBEsol": -2.42, "LDA": -2.23}], "agreement": {"margin": 0.05, "all methods": {"on_each_member's_sign": {"agree": 3, "disagree": 0}, "on_each_pair's_order": {"agree": 1, "disagree": 0, "too_close_to_tell": 2}}, "r²SCAN against r²SCAN+rVV10": {"on_each_member's_sign": {"agree": 3, "disagree": 0}, "on_each_pair's_order": {"agree": 2, "disagree": 0, "too_close_to_tell": 1}, "mean_difference": -0.153, "mean_absolute_difference_as_percent_of_the_mean_size": 6.3, "mean_absolute_difference_in_changes_between_members_as_percent_of_their_mean_size": 100.0}, "PBEsol against r²SCAN+rVV10": {"on_each_member's_sign": {"agree": 3, "disagree": 0}, "on_each_pair's_order": {"agree": 2, "disagree": 0, "too_close_to_tell": 1}, "mean_difference": -0.02, "mean_absolute_difference_as_percent_of_the_mean_size": 0.8, "mean_absolute_difference_in_changes_between_members_as_percent_of_their_mean_size": 15.4}, "LDA against r²SCAN+rVV10": {"on_each_member's_sign": {"agree": 3, "disagree": 0}, "on_each_pair's_order": {"agree": 1, "disagree": 0, "too_close_to_tell": 2}, "mean_difference": 0.237, "mean_absolute_difference_as_percent_of_the_mean_size": 9.8, "mean_absolute_difference_in_changes_between_members_as_percent_of_their_mean_size": 92.3}}}, {"quantity": "the monoclinic phase's static permittivity normal to the film, with its long axis (when stress-free) at about 55° to the film's normal, its twofold axis at about 55° to the film's normal and the normal within its acute angle", "methods_and_checks": ["DFT, for one domain at 0 K, from structures that the learned potential PET-MAD proposed. Each functional has its own relaxations. Against measurements, the static permittivity of stress-free cells in r²SCAN+rVV10 had errors of −31 to +145% (8 values) in HfO2 and its alloys and −11 to +27% (6 values) in ZrO2 and its alloys."], "members": [{"member": "n = 0 (Hf32O64)", "note": "In every method the monoclinic cell lies 29 to 33% of the way from the pure phase to the tetragonal phase, so its permittivity can be far from an undistorted one's.", "r²SCAN+rVV10": 19.1, "r²SCAN": 19.5, "PBEsol": 19.9, "LDA": 19.1}, {"member": "n = 1 (Hf32O63)", "note": "In every method the monoclinic cell lies 31 to 35% of the way from the pure phase to the tetragonal phase, so its permittivity can be far from an undistorted one's.", "r²SCAN+rVV10": 19.0, "r²SCAN": 19.3, "PBEsol": 19.9, "LDA": 19.2}, {"member": "n = 2 (Hf32O62)", "note": "In every method the monoclinic cell lies 30 to 34% of the way from the pure phase to the tetragonal phase, so its permittivity can be far from an undistorted one's.", "r²SCAN+rVV10": 19.1, "r²SCAN": 19.3, "PBEsol": 20.0, "LDA": 19.5}], "agreement": {"margin": 0.2, "all methods": {"on_each_member's_sign": {"agree": 3, "disagree": 0}, "on_each_pair's_order": {"agree": 0, "disagree": 0, "too_close_to_tell": 3}}, "r²SCAN against r²SCAN+rVV10": {"on_each_member's_sign": {"agree": 3, "disagree": 0}, "on_each_pair's_order": {"agree": 0, "disagree": 0, "too_close_to_tell": 3}, "mean_difference": 0.3, "mean_absolute_difference_as_percent_of_the_mean_size": 1.6, "mean_absolute_difference_in_changes_between_members_as_percent_of_their_mean_size": null}, "PBEsol against r²SCAN+rVV10": {"on_each_member's_sign": {"agree": 3, "disagree": 0}, "on_each_pair's_order": {"agree": 0, "disagree": 0, "too_close_to_tell": 3}, "mean_difference": 0.867, "mean_absolute_difference_as_percent_of_the_mean_size": 4.5, "mean_absolute_difference_in_changes_between_members_as_percent_of_their_mean_size": null}, "LDA against r²SCAN+rVV10": {"on_each_member's_sign": {"agree": 3, "disagree": 0}, "on_each_pair's_order": {"agree": 0, "disagree": 0, "too_close_to_tell": 3}, "mean_difference": 0.2, "mean_absolute_difference_as_percent_of_the_mean_size": 1.0, "mean_absolute_difference_in_changes_between_members_as_percent_of_their_mean_size": null}}}]}